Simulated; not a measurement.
{"formula": "PbSn3S6", "space_group": "P2_1/m", "property": "Bader charges", "method": {"name": "r²SCAN+rVV10, with Bader's analysis of the density", "program": "our DFT code", "known_error": "In our tests on over 100 crystals, our DFT code's and VASP's mean charges of an element differed by 0.01 e in the median, and by about 0.3 e at most, in perchlorates, where our DFT code's match a calculation with all the electrons."}, "notes": ["Sites are numbered by element in the order of the structure's list, and are given only where an element's atoms differ by 0.05 e or more.", "A Bader charge is not an oxidation state: in a salt it's usually smaller, and in an alloy it also counts how the atoms share the space.", "Our own script averages the atoms' charges, and gives any maximum of the density on a bond between two like atoms of a non-metal or metalloid to those atoms.", "The values leave out spin–orbit coupling.", "The remaining notes are on the crystal's structure and ground state.", "Without spin–orbit coupling, the gap in r²SCAN+rVV10 of a compound of Pb, Bi or Po can be far wider than the real one, as it is in PbTe and Bi₂Te₃."], "caution": "The crystal's structure or ground state is in some doubt; see the notes after the results.", "structure": {"cell": {"a": 13.116, "b": 3.78, "c": 11.358, "beta": 120.55}, "sites": [["Pb", "2e", 0.2228, 0.25, 0.4499], ["Sn", "2e", 0.2175, 0.25, 0.7645], ["Sn", "2e", 0.4763, 0.25, 0.3015], ["Sn", "2e", 0.9127, 0.25, 0.0602], ["S", "2e", 0.1346, 0.25, 0.1157], ["S", "2e", 0.4035, 0.25, 0.7435], ["S", "2e", 0.6305, 0.25, 0.5588], ["S", "2e", 0.712, 0.25, 0.0451], ["S", "2e", 0.8718, 0.25, 0.4064], ["S", "2e", 1.0178, 0.25, 0.7628]], "relaxed_in": "r²SCAN+rVV10", "starting_structure": "a calculated one from the Alexandria database"}, "values": {"mean_charges_e": {"Pb": 1.07, "Sn": 1.47, "S": -0.91}, "charges_of_unlike_sites_e": {"Sn1": 1.65, "Sn2": 1.09, "Sn3": 1.66, "S1": -0.89, "S2": -0.97, "S3": -0.98, "S4": -0.86, "S5": -0.87, "S6": -0.9}, "mean_basin_volumes_Å3": {"Pb": 23.3, "Sn": 18.4, "S": 27.1}}, "ground_state": {"method": "r²SCAN+rVV10", "program": "our DFT code", "energy_above_hull_meV_per_atom": 61, "magnetic_order": "none"}, "notes_on_the_results": {"notes": ["The remaining notes are on the crystal's structure and ground state.", "The crystal's relaxation moved far from the starting structure."]}, "run_times": {"this_property": ["Our DFT code, r²SCAN+rVV10 single point with Bader charges (20 atoms, 84 k-points): 26 s on 16 vCPUs (Intel Xeon)."]}}